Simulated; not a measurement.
{"material": "amorphous La₁O₀.₉₁N₀.₃₉ on 4H-SiC", "family": "amorphous insulators on GaN and silicon carbide", "design": {"channel": "4H-SiC", "host": "La", "guest": null, "share": 0.3, "nitrogen": 0.3}, "what": "one periodic stack of amorphous La₁O₀.₉₁N₀.₃₉ and 4H-SiC(0001), with two interfaces", "formula": "La38C120H24N18O42Si120", "method": "Quenched from the melt with the learned potential PET-MAD, and partly relaxed in r²SCAN with the channel's inner planes held. The barriers use this stack's line-up, HSE06 edges for the channel, and dielectric-dependent PBE0 edges for the vibrating glass. The channel is two mirrored halves, whose backs are capped with hydrogen and face each other across a gap.", "check_against_measurements": {"summary": "Barriers for holes were compared with 18 photoemission values from three groups, mostly of simple oxides on GaN. A change of insulator within one group's values was 0.63 eV off, against 1.03 eV for predicting no change, but among the metal oxides alone it was hardly better than predicting no change. Barriers for electrons failed the same check (1.6 eV off, no better than no change), and oxynitrides, the interface's own dipole and the other properties are unchecked.", "properties": {"barrier for holes": {"bar": "missed, with an error in a change of 0.63 eV, where 0.5 was allowed and predicting no change gives 1.03", "least_change_taken_as_resolved": "0.65 eV"}}, "failed": {"barrier for electrons": "an error in a change of 1.63 eV, against a bar of 0.50 and 1.60 for predicting no change"}}, "known_limit": "Against 12 measured cases on GaN and SiC, ten of this method's conduction edges were within about 0.8 eV, as often high as low. MgO's was about 3 eV too low, and that of an oxide of Al and Ti 1.5 eV too high. So a change in the barrier for electrons between insulators was no better than predicting none.", "caveats": ["By our own rule, a cell is partly crystallised if its cations' strongest Bragg peak is over half a perfect crystal's. Glassy ones have 0.15 to 0.4 of it, and some lie between.", "The hybrid's gaps of these glasses can miss those of real films by about 2 eV either way. Silica's is 9.9 eV against a measured 8.9 (Afanas'ev and Stesmans, 2000), and MgO's barriers on GaN are 2.3 eV for holes and 0.1 for electrons, against a measured 1.2 and 2.8 (Supardan and colleagues, 2019)."], "quench_ps": 13.8, "partly_crystallised": false, "strongest_bragg_peak_of_the_cations": 0.436, "barriers_ev": {"electrons": -0.356, "holes": 0.019}, "r2scan_gap_at_one_k_point_ev": 0.65, "largest_force_left_ev_angstrom": 0.078, "structure_from_learned_potential": {"lattice_angstrom": [[9.228, 5.328, 0.0], [-9.228, 5.328, 0.0], [0.0, 0.0, 48.984]], "sites_fractional": [["Si", 0.0016, 0.5237, 0.5569], ["Si", 0.1457, 0.8119, 0.5572], ["Si", 0.9964, 0.9971, 0.5593], ["Si", 0.1699, 0.3383, 0.561], ["Si", 0.3316, 0.6711, 0.5623], ["Si", 0.3264, 0.1594, 0.5616], ["Si", 0.5052, 0.4958, 0.5619], ["Si", 0.6672, 0.8309, 0.5607], ["Si", 0.5005, 0.0023, 0.5626], ["Si", 0.6767, 0.334, 0.5585], ["Si", 0.855, 0.6651, 0.5566], ["Si", 0.8349, 0.1671, 0.5604], ["C", 0.1737, 0.6671, 0.5437], ["C", 0.3247, 0.991, 0.5493], ["C", 0.1648, 0.1678, 0.5478], ["C", 0.3395, 0.5036, 0.5488], ["C", 0.501, 0.834, 0.5484], ["C", 0.4998, 0.3267, 0.5486], ["C", 0.6748, 0.6641, 0.5491], ["C", 0.8323, 0.0, 0.547], ["C", 0.6676, 0.1641, 0.5469], ["C", 0.8306, 0.4959, 0.5427], ["C", 0.0002, 0.8389, 0.5436], ["C", 0.0014, 0.3427, 0.5493], ["Si", 0.1687, 0.6668, 0.5066], ["Si", 0.3315, 0.998, 0.509], ["Si", 0.1667, 0.1671, 0.5087], ["Si", 0.3347, 0.501, 0.5092], ["Si", 0.4999, 0.8336, 0.5092], ["Si", 0.4994, 0.332, 0.5089], ["Si", 0.668, 0.666, 0.5088], ["Si", 0.8325, 0.9999, 0.5083], ["Si", 0.6666, 0.1654, 0.5084], ["Si", 0.8325, 0.499, 0.5059], ["Si", 0.0001, 0.8347, 0.5064], ["Si", 0.0002, 0.3355, 0.5088], ["C", 0.1667, 0.5, 0.4953], ["C", 0.3333, 0.8333, 0.4953], ["C", 0.1667, 1.0, 0.4953], ["C", 0.3333, 0.3333, 0.4953], ["C", 0.5, 0.6667, 0.4953], ["C", 0.5, 0.1667, 0.4953], ["C", 0.6667, 0.5, 0.4953], ["C", 0.8333, 0.8333, 0.4953], ["C", 0.6667, 1.0, 0.4953], ["C", 0.8333, 0.3333, 0.4953], ["C", 0.0, 0.6667, 0.4953], ["C", 0.0, 0.1667, 0.4953], ["Si", 0.1667, 0.5, 0.4566], ["Si", 0.3333, 0.8333, 0.4566], ["Si", 0.1667, 1.0, 0.4566], ["Si", 0.3333, 0.3333, 0.4566], ["Si", 0.5, 0.6667, 0.4566], ["Si", 0.5, 0.1667, 0.4566], ["Si", 0.6667, 0.5, 0.4566], ["Si", 0.8333, 0.8333, 0.4566], ["Si", 0.6667, 1.0, 0.4566], ["Si", 0.8333, 0.3333, 0.4566], ["Si", 0.0, 0.6667, 0.4566], ["Si", 0.0, 0.1667, 0.4566], ["C", 0.1667, 0.6667, 0.4438], ["C", 0.3333, 0.0, 0.4438], ["C", 0.1667, 0.1667, 0.4438], ["C", 0.3333, 0.5, 0.4438], ["C", 0.5, 0.8333, 0.4438], ["C", 0.5, 0.3333, 0.4438], ["C", 0.6667, 0.6667, 0.4438], ["C", 0.8333, 0.0, 0.4438], ["C", 0.6667, 0.1667, 0.4438], ["C", 0.8333, 0.5, 0.4438], ["C", 0.0, 0.8333, 0.4438], ["C", 0.0, 0.3333, 0.4438], ["Si", 0.1667, 0.6667, 0.4052], ["Si", 0.3333, 0.0, 0.4052], ["Si", 0.1667, 0.1667, 0.4052], ["Si", 0.3333, 0.5, 0.4052], ["Si", 0.5, 0.8333, 0.4052], ["Si", 0.5, 0.3333, 0.4052], ["Si", 0.6667, 0.6667, 0.4052], ["Si", 0.8333, 0.0, 0.4052], ["Si", 0.6667, 0.1667, 0.4052], ["Si", 0.8333, 0.5, 0.4052], ["Si", 0.0, 0.8333, 0.4052], ["Si", 0.0, 0.3333, 0.4052], ["C", 1.0, 0.5, 0.3925], ["C", 0.1667, 0.8333, 0.3925], ["C", 0.0, 0.0, 0.3925], ["C", 0.1667, 0.3333, 0.3925], ["C", 0.3333, 0.6667, 0.3925], ["C", 0.3333, 0.1667, 0.3925], ["C", 0.5, 0.5, 0.3925], ["C", 0.6667, 0.8333, 0.3925], ["C", 0.5, 1.0, 0.3925], ["C", 0.6667, 0.3333, 0.3925], ["C", 0.8333, 0.6667, 0.3925], ["C", 0.8333, 0.1667, 0.3925], ["Si", 1.0, 0.5, 0.3538], ["Si", 0.1667, 0.8333, 0.3538], ["Si", 0.0, 0.0, 0.3538], ["Si", 0.1667, 0.3333, 0.3538], ["Si", 0.3333, 0.6667, 0.3538], ["Si", 0.3333, 0.1667, 0.3538], ["Si", 0.5, 0.5, 0.3538], ["Si", 0.6667, 0.8333, 0.3538], ["Si", 0.5, 1.0, 0.3538], ["Si", 0.6667, 0.3333, 0.3538], ["Si", 0.8333, 0.6667, 0.3538], ["Si", 0.8333, 0.1667, 0.3538], ["C", 0.1667, 0.6667, 0.341], ["C", 0.3333, 0.0, 0.341], ["C", 0.1667, 0.1667, 0.341], ["C", 0.3333, 0.5, 0.341], ["C", 0.5, 0.8333, 0.341], ["C", 0.5, 0.3333, 0.341], ["C", 0.6667, 0.6667, 0.341], ["C", 0.8333, 0.0, 0.341], ["C", 0.6667, 0.1667, 0.341], ["C", 0.8333, 0.5, 0.341], ["C", 0.0, 0.8333, 0.341], ["C", 0.0, 0.3333, 0.341], ["H", 0.1667, 0.6667, 0.3191], ["H", 0.3333, 0.0, 0.3191], ["H", 0.1667, 0.1667, 0.3191], ["H", 0.3333, 0.5, 0.3191], ["H", 0.5, 0.8333, 0.3191], ["H", 0.5, 0.3333, 0.3191], ["H", 0.6667, 0.6667, 0.3191], ["H", 0.8333, 0.0, 0.3191], ["H", 0.6667, 0.1667, 0.3191], ["H", 0.8333, 0.5, 0.3191], ["H", 0.0, 0.8333, 0.3191], ["H", 0.0, 0.3333, 0.3191], ["Si", 0.0048, 0.5011, 0.0029], ["Si", 0.1667, 0.8326, 0.9991], ["Si", 0.0002, 0.005, 0.9974], ["Si", 0.167, 0.3342, 0.9988], ["Si", 0.3365, 0.669, 0.9982], ["Si", 0.3323, 0.1683, 0.9977], ["Si", 0.5068, 0.5066, 0.9957], ["Si", 0.6694, 0.8387, 0.9987], ["Si", 0.4975, 0.0032, 0.0017], ["Si", 0.6677, 0.3356, 0.0087], ["Si", 0.8375, 0.6702, 0.0003], ["Si", 0.8301, 0.1772, 0.9974], ["C", 0.1711, 0.6695, 0.013], ["C", 0.33, 0.0011, 0.013], ["C", 0.1665, 0.1685, 0.012], ["C", 0.3365, 0.5018, 0.0111], ["C", 0.5008, 0.8353, 0.0125], ["C", 0.5009, 0.3378, 0.0122], ["C", 0.6698, 0.6705, 0.012], ["C", 0.8344, 0.0078, 0.0111], ["C", 0.6662, 0.168, 0.0147], ["C", 0.837, 0.5031, 0.0138], ["C", 0.0018, 0.8377, 0.0121], ["C", 0.0009, 0.3337, 0.0131], ["Si", 0.168, 0.6671, 0.0515], ["Si", 0.3317, 0.9999, 0.0512], ["Si", 0.1662, 0.1664, 0.0506], ["Si", 0.3343, 0.5005, 0.0502], ["Si", 0.4998, 0.8328, 0.051], ["Si", 0.4988, 0.3342, 0.0516], ["Si", 0.6667, 0.6676, 0.0506], ["Si", 0.834, 0.0017, 0.0503], ["Si", 0.6669, 0.1658, 0.0527], ["Si", 0.8346, 0.5011, 0.0527], ["Si", 0.0005, 0.8353, 0.0509], ["Si", 0.0005, 0.3328, 0.0514], ["C", 0.1667, 0.5, 0.0641], ["C", 0.3333, 0.8333, 0.0641], ["C", 0.1667, 1.0, 0.0641], ["C", 0.3333, 0.3333, 0.0641], ["C", 0.5, 0.6667, 0.0641], ["C", 0.5, 0.1667, 0.0641], ["C", 0.6667, 0.5, 0.0641], ["C", 0.8333, 0.8333, 0.0641], ["C", 0.6667, 1.0, 0.0641], ["C", 0.8333, 0.3333, 0.0641], ["C", 0.0, 0.6667, 0.0641], ["C", 0.0, 0.1667, 0.0641], ["Si", 0.1667, 0.5, 0.1028], ["Si", 0.3333, 0.8333, 0.1028], ["Si", 0.1667, 1.0, 0.1028], ["Si", 0.3333, 0.3333, 0.1028], ["Si", 0.5, 0.6667, 0.1028], ["Si", 0.5, 0.1667, 0.1028], ["Si", 0.6667, 0.5, 0.1028], ["Si", 0.8333, 0.8333, 0.1028], ["Si", 0.6667, 1.0, 0.1028], ["Si", 0.8333, 0.3333, 0.1028], ["Si", 0.0, 0.6667, 0.1028], ["Si", 0.0, 0.1667, 0.1028], ["C", 0.1667, 0.6667, 0.1157], ["C", 0.3333, 0.0, 0.1157], ["C", 0.1667, 0.1667, 0.1157], ["C", 0.3333, 0.5, 0.1157], ["C", 0.5, 0.8333, 0.1157], ["C", 0.5, 0.3333, 0.1157], ["C", 0.6667, 0.6667, 0.1157], ["C", 0.8333, 0.0, 0.1157], ["C", 0.6667, 0.1667, 0.1157], ["C", 0.8333, 0.5, 0.1157], ["C", 0.0, 0.8333, 0.1157], ["C", 0.0, 0.3333, 0.1157], ["Si", 0.1667, 0.6667, 0.1542], ["Si", 0.3333, 0.0, 0.1542], ["Si", 0.1667, 0.1667, 0.1542], ["Si", 0.3333, 0.5, 0.1542], ["Si", 0.5, 0.8333, 0.1542], ["Si", 0.5, 0.3333, 0.1542], ["Si", 0.6667, 0.6667, 0.1542], ["Si", 0.8333, 0.0, 0.1542], ["Si", 0.6667, 0.1667, 0.1542], ["Si", 0.8333, 0.5, 0.1542], ["Si", 0.0, 0.8333, 0.1542], ["Si", 0.0, 0.3333, 0.1542], ["C", 1.0, 0.5, 0.1669], ["C", 0.1667, 0.8333, 0.1669], ["C", 0.0, 0.0, 0.1669], ["C", 0.1667, 0.3333, 0.1669], ["C", 0.3333, 0.6667, 0.1669], ["C", 0.3333, 0.1667, 0.1669], ["C", 0.5, 0.5, 0.1669], ["C", 0.6667, 0.8333, 0.1669], ["C", 0.5, 1.0, 0.1669], ["C", 0.6667, 0.3333, 0.1669], ["C", 0.8333, 0.6667, 0.1669], ["C", 0.8333, 0.1667, 0.1669], ["Si", 1.0, 0.5, 0.2056], ["Si", 0.1667, 0.8333, 0.2056], ["Si", 0.0, 0.0, 0.2056], ["Si", 0.1667, 0.3333, 0.2056], ["Si", 0.3333, 0.6667, 0.2056], ["Si", 0.3333, 0.1667, 0.2056], ["Si", 0.5, 0.5, 0.2056], ["Si", 0.6667, 0.8333, 0.2056], ["Si", 0.5, 1.0, 0.2056], ["Si", 0.6667, 0.3333, 0.2056], ["Si", 0.8333, 0.6667, 0.2056], ["Si", 0.8333, 0.1667, 0.2056], ["C", 0.1667, 0.6667, 0.2185], ["C", 0.3333, 0.0, 0.2185], ["C", 0.1667, 0.1667, 0.2185], ["C", 0.3333, 0.5, 0.2185], ["C", 0.5, 0.8333, 0.2185], ["C", 0.5, 0.3333, 0.2185], ["C", 0.6667, 0.6667, 0.2185], ["C", 0.8333, 0.0, 0.2185], ["C", 0.6667, 0.1667, 0.2185], ["C", 0.8333, 0.5, 0.2185], ["C", 0.0, 0.8333, 0.2185], ["C", 0.0, 0.3333, 0.2185], ["H", 0.1667, 0.6667, 0.2403], ["H", 0.3333, 0.0, 0.2403], ["H", 0.1667, 0.1667, 0.2403], ["H", 0.3333, 0.5, 0.2403], ["H", 0.5, 0.8333, 0.2403], ["H", 0.5, 0.3333, 0.2403], ["H", 0.6667, 0.6667, 0.2403], ["H", 0.8333, 0.0, 0.2403], ["H", 0.6667, 0.1667, 0.2403], ["H", 0.8333, 0.5, 0.2403], ["H", 0.0, 0.8333, 0.2403], ["H", 0.0, 0.3333, 0.2403], ["O", 0.9936, 0.1231, 0.6721], ["La", 0.8064, 0.7285, 0.6183], ["La", 0.7039, 0.4394, 0.7443], ["La", 0.2115, 0.3261, 0.688], ["N", 0.7536, 0.7194, 0.8362], ["N", 0.4646, 0.0751, 0.9155], ["La", 0.327, 0.4961, 0.9335], ["O", 0.4013, 0.56, 0.6781], ["O", 0.6679, 0.8223, 0.5941], ["O", 0.6701, 0.8398, 0.9655], ["O", 0.3724, 0.7465, 0.7696], ["O", 0.7422, 0.2337, 0.7369], ["O", 0.8475, 0.1692, 0.594], ["O", 0.7106, 0.8753, 0.9055], ["La", 0.7157, 0.6897, 0.9349], ["La", 0.1589, 0.6382, 0.8789], ["La", 0.2937, 0.3206, 0.8624], ["La", 0.2829, 0.8714, 0.6195], ["O", 0.3457, 0.2456, 0.6551], ["O", 0.4086, 0.9051, 0.7198], ["O", 0.1361, 0.8402, 0.7753], ["La", 0.3609, 0.5399, 0.6239], ["La", 0.0442, 0.4103, 0.823], ["O", 0.8692, 0.4684, 0.8397], ["La", 0.1239, 0.1388, 0.6259], ["O", 0.3152, 0.1514, 0.5955], ["La", 0.3723, 0.079, 0.6932], ["N", 0.3019, 0.6771, 0.5969], ["N", 0.707, 0.7881, 0.6561], ["La", 0.9588, 0.2819, 0.759], ["La", 0.9534, 0.3869, 0.618], ["O", 0.1587, 0.8115, 0.9662], ["N", 0.8186, 0.2094, 0.9635], ["La", 0.5228, 0.8976, 0.9344], ["N", 0.2019, 0.1065, 0.8875], ["La", 0.0077, 0.8886, 0.8717], ["O", 0.8136, 0.1914, 0.8004], ["O", 0.0632, 0.2118, 0.8379], ["La", 0.4019, 0.054, 0.8712], ["O", 0.5245, 0.9424, 0.8455], ["La", 0.9567, 0.6813, 0.8094], ["N", 0.5044, 0.291, 0.8503], ["La", 0.575, 0.9764, 0.756], ["La", 0.5925, 0.6204, 0.799], ["N", 0.5201, 0.5113, 0.9612], ["O", 0.5005, 0.5244, 0.8911], ["La", 0.8305, 0.1898, 0.6919], ["O", 0.3713, 0.7154, 0.9031], ["La", 0.1791, 0.7, 0.7468], ["La", 0.9441, 0.8922, 0.6832], ["O", 0.7262, 0.3622, 0.5907], ["O", 0.1688, 0.339, 0.5945], ["La", 0.5422, 0.2772, 0.6218], ["La", 0.5486, 0.7507, 0.8689], ["O", 0.506, 0.0251, 0.9694], ["N", 0.1621, 0.0163, 0.7177], ["O", 0.7373, 0.9593, 0.7164], ["O", 0.4535, 0.0547, 0.7863], ["O", 0.0441, 0.3543, 0.7138], ["N", 0.0371, 0.7496, 0.905], ["La", 0.8595, 0.8665, 0.7475], ["O", 0.7958, 0.6597, 0.713], ["O", 0.6899, 0.8568, 0.7799], ["La", 0.8699, 0.0194, 0.8141], ["O", 0.5135, 0.4884, 0.5956], ["N", 0.2905, 0.5886, 0.842], ["O", 0.0558, 0.8929, 0.6435], ["N", 0.4473, 0.9338, 0.6562], ["O", 0.9856, 0.9697, 0.5922], ["O", 0.7103, 0.5025, 0.6418], ["La", 0.9572, 0.1778, 0.9354], ["N", 0.152, 0.8156, 0.8443], ["La", 0.9877, 0.5765, 0.9402], ["O", 0.0003, 0.0098, 0.9638], ["La", 0.6219, 0.2486, 0.812], ["O", 0.0814, 0.4322, 0.9142], ["La", 0.2011, 0.9982, 0.9344], ["O", 0.1519, 0.3317, 0.9655], ["O", 0.3375, 0.6722, 0.9647], ["O", 0.8502, 0.6554, 0.9676], ["La", 0.7005, 0.4909, 0.8721], ["La", 0.6129, 0.5321, 0.68], ["O", 0.7916, 0.6593, 0.7736], ["La", 0.5774, 0.2625, 0.946], ["N", 0.3439, 0.1793, 0.9638], ["La", 0.5138, 0.8087, 0.6872], ["N", 0.9975, 0.6643, 0.5822], ["O", 0.1358, 0.3873, 0.6459], ["O", 0.751, 0.4725, 0.9184], ["N", 0.5041, 0.0226, 0.5972], ["N", 0.0162, 0.0806, 0.7745], ["La", 0.2361, 0.0808, 0.765], ["O", 0.562, 0.386, 0.7826], ["La", 0.6656, 0.9931, 0.6254], ["La", 0.3385, 0.8167, 0.8146], ["O", 0.7793, 0.2388, 0.6476], ["O", 0.5195, 0.3244, 0.7115], ["N", 0.0253, 0.5116, 0.7787]]}, "structure_after_r2scan": {"lattice_angstrom": [[9.228, 5.328, 0.0], [-9.228, 5.328, 0.0], [0.0, 0.0, 48.984]], "sites_fractional": [["Si", 0.0008, 0.5224, 0.5568], ["Si", 0.1444, 0.8107, 0.5566], ["Si", 0.9948, 0.9946, 0.559], ["Si", 0.1679, 0.3358, 0.561], ["Si", 0.3294, 0.6691, 0.5621], ["Si", 0.3255, 0.1588, 0.5613], ["Si", 0.5042, 0.4955, 0.5619], ["Si", 0.6656, 0.8303, 0.5604], ["Si", 0.4993, 0.0018, 0.5625], ["Si", 0.6761, 0.3336, 0.5583], ["Si", 0.8539, 0.6642, 0.556], ["Si", 0.8336, 0.1651, 0.5604], ["C", 0.1728, 0.666, 0.5435], ["C", 0.3246, 0.991, 0.549], ["C", 0.1635, 0.1661, 0.5477], ["C", 0.3377, 0.5018, 0.5489], ["C", 0.4995, 0.8331, 0.5483], ["C", 0.4994, 0.3268, 0.5485], ["C", 0.6732, 0.6635, 0.5489], ["C", 0.8312, 0.9987, 0.5469], ["C", 0.667, 0.1635, 0.5469], ["C", 0.8296, 0.4947, 0.5425], ["C", 0.9994, 0.8378, 0.5433], ["C", 0.0003, 0.3403, 0.5492], ["Si", 0.1687, 0.6666, 0.5066], ["Si", 0.331, 0.9973, 0.509], ["Si", 0.1663, 0.1667, 0.5087], ["Si", 0.3345, 0.5007, 0.5093], ["Si", 0.4997, 0.8335, 0.5093], ["Si", 0.4993, 0.3318, 0.509], ["Si", 0.6683, 0.6659, 0.5088], ["Si", 0.8323, 0.9998, 0.5084], ["Si", 0.6664, 0.1651, 0.5085], ["Si", 0.8323, 0.4987, 0.5059], ["Si", 0.0, 0.8348, 0.5063], ["Si", 1.0, 0.3356, 0.5089], ["C", 0.1667, 0.5, 0.4953], ["C", 0.3333, 0.8333, 0.4953], ["C", 0.1667, 1.0, 0.4953], ["C", 0.3333, 0.3333, 0.4953], ["C", 0.5, 0.6667, 0.4953], ["C", 0.5, 0.1667, 0.4953], ["C", 0.6667, 0.5, 0.4953], ["C", 0.8333, 0.8333, 0.4953], ["C", 0.6667, 1.0, 0.4953], ["C", 0.8333, 0.3333, 0.4953], ["C", 0.0, 0.6667, 0.4953], ["C", 0.0, 0.1667, 0.4953], ["Si", 0.1667, 0.5, 0.4566], ["Si", 0.3333, 0.8333, 0.4566], ["Si", 0.1667, 1.0, 0.4566], ["Si", 0.3333, 0.3333, 0.4566], ["Si", 0.5, 0.6667, 0.4566], ["Si", 0.5, 0.1667, 0.4566], ["Si", 0.6667, 0.5, 0.4566], ["Si", 0.8333, 0.8333, 0.4566], ["Si", 0.6667, 1.0, 0.4566], ["Si", 0.8333, 0.3333, 0.4566], ["Si", 0.0, 0.6667, 0.4566], ["Si", 0.0, 0.1667, 0.4566], ["C", 0.1667, 0.6667, 0.4438], ["C", 0.3333, 0.0, 0.4438], ["C", 0.1667, 0.1667, 0.4438], ["C", 0.3333, 0.5, 0.4438], ["C", 0.5, 0.8333, 0.4438], ["C", 0.5, 0.3333, 0.4438], ["C", 0.6667, 0.6667, 0.4438], ["C", 0.8333, 0.0, 0.4438], ["C", 0.6667, 0.1667, 0.4438], ["C", 0.8333, 0.5, 0.4438], ["C", 0.0, 0.8333, 0.4438], ["C", 0.0, 0.3333, 0.4438], ["Si", 0.1667, 0.6667, 0.4052], ["Si", 0.3333, 0.0, 0.4052], ["Si", 0.1667, 0.1667, 0.4052], ["Si", 0.3333, 0.5, 0.4052], ["Si", 0.5, 0.8333, 0.4052], ["Si", 0.5, 0.3333, 0.4052], ["Si", 0.6667, 0.6667, 0.4052], ["Si", 0.8333, 0.0, 0.4052], ["Si", 0.6667, 0.1667, 0.4052], ["Si", 0.8333, 0.5, 0.4052], ["Si", 0.0, 0.8333, 0.4052], ["Si", 0.0, 0.3333, 0.4052], ["C", 1.0, 0.5, 0.3925], ["C", 0.1667, 0.8333, 0.3925], ["C", 0.0, 0.0, 0.3925], ["C", 0.1667, 0.3333, 0.3925], ["C", 0.3333, 0.6667, 0.3925], ["C", 0.3333, 0.1667, 0.3925], ["C", 0.5, 0.5, 0.3925], ["C", 0.6667, 0.8333, 0.3925], ["C", 0.5, 1.0, 0.3925], ["C", 0.6667, 0.3333, 0.3925], ["C", 0.8333, 0.6667, 0.3925], ["C", 0.8333, 0.1667, 0.3925], ["Si", 1.0, 0.5, 0.3538], ["Si", 0.1667, 0.8333, 0.3538], ["Si", 0.0, 0.0, 0.3538], ["Si", 0.1667, 0.3333, 0.3538], ["Si", 0.3333, 0.6667, 0.3538], ["Si", 0.3333, 0.1667, 0.3538], ["Si", 0.5, 0.5, 0.3538], ["Si", 0.6667, 0.8333, 0.3538], ["Si", 0.5, 1.0, 0.3538], ["Si", 0.6667, 0.3333, 0.3538], ["Si", 0.8333, 0.6667, 0.3538], ["Si", 0.8333, 0.1667, 0.3538], ["C", 0.1667, 0.6667, 0.341], ["C", 0.3333, 0.0, 0.341], ["C", 0.1667, 0.1667, 0.341], ["C", 0.3333, 0.5, 0.341], ["C", 0.5, 0.8333, 0.341], ["C", 0.5, 0.3333, 0.341], ["C", 0.6667, 0.6667, 0.341], ["C", 0.8333, 0.0, 0.341], ["C", 0.6667, 0.1667, 0.341], ["C", 0.8333, 0.5, 0.341], ["C", 0.0, 0.8333, 0.341], ["C", 0.0, 0.3333, 0.341], ["H", 0.1667, 0.6667, 0.3191], ["H", 0.3333, 0.0, 0.3191], ["H", 0.1667, 0.1667, 0.3191], ["H", 0.3333, 0.5, 0.3191], ["H", 0.5, 0.8333, 0.3191], ["H", 0.5, 0.3333, 0.3191], ["H", 0.6667, 0.6667, 0.3191], ["H", 0.8333, 0.0, 0.3191], ["H", 0.6667, 0.1667, 0.3191], ["H", 0.8333, 0.5, 0.3191], ["H", 0.0, 0.8333, 0.3191], ["H", 0.0, 0.3333, 0.3191], ["Si", 0.0022, 0.4985, 0.0078], ["Si", 0.1647, 0.8327, 0.9993], ["Si", 0.9995, 0.0041, 0.9975], ["Si", 0.1667, 0.3324, 0.9991], ["Si", 0.335, 0.6659, 0.9981], ["Si", 0.3315, 0.1664, 0.9974], ["Si", 0.504, 0.5045, 0.996], ["Si", 0.6685, 0.8376, 0.9983], ["Si", 0.4951, 0.9993, 0.0013], ["Si", 0.6649, 0.3326, 0.008], ["Si", 0.836, 0.6705, 0.0004], ["Si", 0.8275, 0.1765, 0.9977], ["C", 0.1684, 0.6674, 0.0127], ["C", 0.3291, 0.999, 0.0129], ["C", 0.1661, 0.1673, 0.012], ["C", 0.3344, 0.5, 0.0114], ["C", 0.4992, 0.8326, 0.0123], ["C", 0.4994, 0.3363, 0.0121], ["C", 0.6684, 0.6694, 0.0119], ["C", 0.8334, 0.007, 0.0109], ["C", 0.6633, 0.1656, 0.0145], ["C", 0.8346, 0.5013, 0.0138], ["C", 0.0004, 0.8369, 0.0123], ["C", 0.9998, 0.3317, 0.0133], ["Si", 0.1682, 0.6672, 0.0519], ["Si", 0.3314, 0.9997, 0.051], ["Si", 0.1666, 0.1661, 0.0504], ["Si", 0.3345, 0.5003, 0.0502], ["Si", 0.4998, 0.8322, 0.0508], ["Si", 0.4987, 0.3333, 0.0514], ["Si", 0.6666, 0.6679, 0.0505], ["Si", 0.8335, 0.0015, 0.0501], ["Si", 0.6657, 0.1651, 0.0525], ["Si", 0.8334, 0.5007, 0.0532], ["Si", 0.0001, 0.8357, 0.0508], ["Si", 0.0004, 0.3319, 0.052], ["C", 0.1667, 0.5, 0.0641], ["C", 0.3333, 0.8333, 0.0641], ["C", 0.1667, 1.0, 0.0641], ["C", 0.3333, 0.3333, 0.0641], ["C", 0.5, 0.6667, 0.0641], ["C", 0.5, 0.1667, 0.0641], ["C", 0.6667, 0.5, 0.0641], ["C", 0.8333, 0.8333, 0.0641], ["C", 0.6667, 1.0, 0.0641], ["C", 0.8333, 0.3333, 0.0641], ["C", 0.0, 0.6667, 0.0641], ["C", 0.0, 0.1667, 0.0641], ["Si", 0.1667, 0.5, 0.1028], ["Si", 0.3333, 0.8333, 0.1028], ["Si", 0.1667, 1.0, 0.1028], ["Si", 0.3333, 0.3333, 0.1028], ["Si", 0.5, 0.6667, 0.1028], ["Si", 0.5, 0.1667, 0.1028], ["Si", 0.6667, 0.5, 0.1028], ["Si", 0.8333, 0.8333, 0.1028], ["Si", 0.6667, 1.0, 0.1028], ["Si", 0.8333, 0.3333, 0.1028], ["Si", 0.0, 0.6667, 0.1028], ["Si", 0.0, 0.1667, 0.1028], ["C", 0.1667, 0.6667, 0.1157], ["C", 0.3333, 0.0, 0.1157], ["C", 0.1667, 0.1667, 0.1157], ["C", 0.3333, 0.5, 0.1157], ["C", 0.5, 0.8333, 0.1157], ["C", 0.5, 0.3333, 0.1157], ["C", 0.6667, 0.6667, 0.1157], ["C", 0.8333, 0.0, 0.1157], ["C", 0.6667, 0.1667, 0.1157], ["C", 0.8333, 0.5, 0.1157], ["C", 0.0, 0.8333, 0.1157], ["C", 0.0, 0.3333, 0.1157], ["Si", 0.1667, 0.6667, 0.1542], ["Si", 0.3333, 0.0, 0.1542], ["Si", 0.1667, 0.1667, 0.1542], ["Si", 0.3333, 0.5, 0.1542], ["Si", 0.5, 0.8333, 0.1542], ["Si", 0.5, 0.3333, 0.1542], ["Si", 0.6667, 0.6667, 0.1542], ["Si", 0.8333, 0.0, 0.1542], ["Si", 0.6667, 0.1667, 0.1542], ["Si", 0.8333, 0.5, 0.1542], ["Si", 0.0, 0.8333, 0.1542], ["Si", 0.0, 0.3333, 0.1542], ["C", 1.0, 0.5, 0.1669], ["C", 0.1667, 0.8333, 0.1669], ["C", 0.0, 0.0, 0.1669], ["C", 0.1667, 0.3333, 0.1669], ["C", 0.3333, 0.6667, 0.1669], ["C", 0.3333, 0.1667, 0.1669], ["C", 0.5, 0.5, 0.1669], ["C", 0.6667, 0.8333, 0.1669], ["C", 0.5, 1.0, 0.1669], ["C", 0.6667, 0.3333, 0.1669], ["C", 0.8333, 0.6667, 0.1669], ["C", 0.8333, 0.1667, 0.1669], ["Si", 1.0, 0.5, 0.2056], ["Si", 0.1667, 0.8333, 0.2056], ["Si", 0.0, 0.0, 0.2056], ["Si", 0.1667, 0.3333, 0.2056], ["Si", 0.3333, 0.6667, 0.2056], ["Si", 0.3333, 0.1667, 0.2056], ["Si", 0.5, 0.5, 0.2056], ["Si", 0.6667, 0.8333, 0.2056], ["Si", 0.5, 1.0, 0.2056], ["Si", 0.6667, 0.3333, 0.2056], ["Si", 0.8333, 0.6667, 0.2056], ["Si", 0.8333, 0.1667, 0.2056], ["C", 0.1667, 0.6667, 0.2185], ["C", 0.3333, 0.0, 0.2185], ["C", 0.1667, 0.1667, 0.2185], ["C", 0.3333, 0.5, 0.2185], ["C", 0.5, 0.8333, 0.2185], ["C", 0.5, 0.3333, 0.2185], ["C", 0.6667, 0.6667, 0.2185], ["C", 0.8333, 0.0, 0.2185], ["C", 0.6667, 0.1667, 0.2185], ["C", 0.8333, 0.5, 0.2185], ["C", 0.0, 0.8333, 0.2185], ["C", 0.0, 0.3333, 0.2185], ["H", 0.1667, 0.6667, 0.2403], ["H", 0.3333, 0.0, 0.2403], ["H", 0.1667, 0.1667, 0.2403], ["H", 0.3333, 0.5, 0.2403], ["H", 0.5, 0.8333, 0.2403], ["H", 0.5, 0.3333, 0.2403], ["H", 0.6667, 0.6667, 0.2403], ["H", 0.8333, 0.0, 0.2403], ["H", 0.6667, 0.1667, 0.2403], ["H", 0.8333, 0.5, 0.2403], ["H", 0.0, 0.8333, 0.2403], ["H", 0.0, 0.3333, 0.2403], ["O", 0.9875, 0.1106, 0.6711], ["La", 0.7957, 0.7181, 0.6175], ["La", 0.6786, 0.4138, 0.743], ["La", 0.2071, 0.3117, 0.6883], ["N", 0.715, 0.6793, 0.8361], ["N", 0.4779, 0.0718, 0.9142], ["La", 0.3205, 0.4833, 0.9333], ["O", 0.393, 0.547, 0.6784], ["O", 0.6649, 0.8206, 0.5938], ["O", 0.6709, 0.8398, 0.9651], ["O", 0.3658, 0.7187, 0.7697], ["O", 0.732, 0.2194, 0.7359], ["O", 0.8436, 0.1641, 0.5941], ["O", 0.6869, 0.8405, 0.9047], ["La", 0.7059, 0.6727, 0.9346], ["La", 0.1446, 0.6107, 0.8787], ["La", 0.2725, 0.2903, 0.8622], ["La", 0.2739, 0.8649, 0.619], ["O", 0.3416, 0.2359, 0.654], ["O", 0.3986, 0.8883, 0.72], ["O", 0.1141, 0.808, 0.7737], ["La", 0.3544, 0.5356, 0.6239], ["La", 0.0185, 0.3799, 0.8243], ["O", 0.8304, 0.4297, 0.837], ["La", 0.1195, 0.1324, 0.6252], ["O", 0.3133, 0.1499, 0.595], ["La", 0.3616, 0.0607, 0.693], ["N", 0.297, 0.6729, 0.5967], ["N", 0.6973, 0.7729, 0.6559], ["La", 0.9459, 0.2587, 0.759], ["La", 0.9463, 0.3797, 0.619], ["O", 0.1553, 0.8084, 0.9665], ["N", 0.8197, 0.221, 0.9643], ["La", 0.5129, 0.8811, 0.9339], ["N", 0.1847, 0.0777, 0.8874], ["La", 0.9922, 0.8602, 0.8721], ["O", 0.7866, 0.1568, 0.7984], ["O", 0.0359, 0.1838, 0.8393], ["La", 0.387, 0.026, 0.8717], ["O", 0.4967, 0.9094, 0.8444], ["La", 0.9326, 0.6474, 0.8077], ["N", 0.4801, 0.2577, 0.8501], ["La", 0.5651, 0.9558, 0.7565], ["La", 0.5654, 0.5936, 0.7974], ["N", 0.513, 0.508, 0.9615], ["O", 0.475, 0.494, 0.8909], ["La", 0.8251, 0.1759, 0.6919], ["O", 0.3557, 0.6975, 0.9032], ["La", 0.1704, 0.6708, 0.7464], ["La", 0.9381, 0.88, 0.6826], ["O", 0.7242, 0.3616, 0.5905], ["O", 0.1657, 0.3347, 0.5945], ["La", 0.5384, 0.2692, 0.6213], ["La", 0.5282, 0.7211, 0.8676], ["O", 0.5042, 0.0162, 0.969], ["N", 0.1517, 0.0026, 0.7162], ["O", 0.7307, 0.9451, 0.7166], ["O", 0.4318, 0.0245, 0.7858], ["O", 0.0391, 0.3381, 0.7144], ["N", 0.0381, 0.7388, 0.9067], ["La", 0.8468, 0.8411, 0.7473], ["O", 0.7776, 0.6374, 0.7126], ["O", 0.6774, 0.8334, 0.7789], ["La", 0.8508, 0.9919, 0.8137], ["O", 0.5137, 0.4905, 0.5957], ["N", 0.265, 0.5595, 0.8421], ["O", 0.052, 0.8837, 0.6433], ["N", 0.4346, 0.9137, 0.656], ["O", 0.9826, 0.9633, 0.5918], ["O", 0.7116, 0.4956, 0.6414], ["La", 0.9506, 0.1755, 0.9361], ["N", 0.1201, 0.7787, 0.844], ["La", 0.9883, 0.5781, 0.9404], ["O", 0.0011, 0.0076, 0.9639], ["La", 0.5976, 0.2243, 0.811], ["O", 0.0704, 0.4117, 0.9146], ["La", 0.1948, 0.9943, 0.9351], ["O", 0.1464, 0.3281, 0.9661], ["O", 0.3287, 0.6648, 0.9647], ["O", 0.848, 0.6504, 0.9679], ["La", 0.6733, 0.4608, 0.8711], ["La", 0.6045, 0.5193, 0.6788], ["O", 0.7682, 0.6288, 0.773], ["La", 0.5797, 0.2513, 0.9455], ["N", 0.3449, 0.1754, 0.9635], ["La", 0.5057, 0.7941, 0.6873], ["N", 0.9972, 0.6641, 0.5813], ["O", 0.1283, 0.3812, 0.6462], ["O", 0.7453, 0.4683, 0.9182], ["N", 0.4999, 0.0206, 0.5971], ["N", 0.0024, 0.0546, 0.775], ["La", 0.2222, 0.0543, 0.764], ["O", 0.5299, 0.3556, 0.7813], ["La", 0.6558, 0.9851, 0.6251], ["La", 0.3115, 0.7848, 0.8138], ["O", 0.7676, 0.2265, 0.6478], ["O", 0.4968, 0.3104, 0.7107], ["N", 0.0199, 0.4874, 0.7798]]}, "definitions": "The barrier for holes is the channel's valence edge less the insulator's, and that for electrons is the insulator's conduction edge less the channel's. By our own rule, the glass's valence edge passes over one filled level for every 20 anions, which in oxides usually puts it 0.2 to 0.7 eV under the highest, and with nitrogen can put it further. Its conduction edge passes over up to as many empty levels that are spread over fewer than ten atoms.", "run_times": ["r²SCAN and HSE06 on the channel's crystal (8 atoms): 8 s on 16 vCPUs (Intel Xeon).", "melt, quench and vibrations of the glass with PET-MAD, 6 runs (92 atoms): 809 to 1,671 s each on 4 vCPUs (AMD EPYC, Intel Xeon).", "r²SCAN relaxation of the glass in the DFT code, 6 runs (92 atoms): 412 to 1,314 s each on 16 vCPUs (AMD EPYC).", "levels of the glass in the DFT code, once with HSE06 and twice with dielectric-dependent PBE0, 6 runs (92 atoms): 327 to 481 s each on 16 vCPUs (AMD EPYC).", "melt and quench of the insulator on the channel with PET-MAD, 10 runs (266 atoms): 632 to 1,019 s each on 16 vCPUs (AMD EPYC, Intel Xeon).", "r²SCAN relaxation of the stack in the DFT code, 10 runs (362 atoms): 294 to 663 s each on 16 vCPUs (AMD EPYC, Intel Xeon)."]}